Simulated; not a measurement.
{"formula": "Ni4Al", "space_group": "Imma", "property": "orbital make-up of the electronic states", "method": {"name": "r²SCAN, with Löwdin's projections of the states", "program": "our DFT code", "known_error": "In our tests on 61 crystals, our DFT code and VASP agreed within 0.05 eV on a centre and 1 point on a share nine times in ten, but another choice of orbitals often changes a share by 10 to 60% of itself, and typically moves a centre by 0.1 eV, or by 0.3 for an early metal's d and 0.7 for a metal's p."}, "notes": ["Our DFT code projects the states on free atoms' orbitals, made orthogonal by Löwdin's method, and our own script averages over energy, so counts and shares are approximate.", "A shell's centre is the mean energy of the middle 80% of its filled states, over all its element's atoms, and its marks are the means around their 10% and 90% points. Its count includes its share of the bonds, so a formally empty shell has one too.", "Energies are from the Fermi level, and states are counted down to −12 eV, or −17 for Al 3p. A shell may have gaps between its marks, so its centre is a mean and needn't be a level. Weight in a distant band can pull a mark far out, and the centre too.", "Densities of states are of both spins, and are converged to about 5%, except beside narrow peaks and in dips. Those at the Fermi level are averaged over about 0.1 eV, so beside a steep edge they take in its tail.", "The rest of the states lies in shells that aren't named, such as most elements' outer s, or in no orbital, as between the atoms. Most metals' empty p shells aren't projected on, so their neighbours' counts and shares take in part of that weight.", "The remaining notes are on the crystal's structure and ground state.", "Another structure of this formula, one from Alexandria in space group I4/m, lies 34 meV per atom below the crystal."], "caution": "The crystal's structure or ground state is in some doubt; see the notes after the results.", "values": {"filled_shells": {"Ni 3d": {"electrons_per_atom": 8.9, "centre_eV": -2.07, "lower_mark_eV": -4.0, "upper_mark_eV": -0.7}, "Al 3p": {"electrons_per_atom": 2.5, "centre_eV": -4.25, "lower_mark_eV": -7.2, "upper_mark_eV": -1.6}}, "states_at_the_fermi_level_per_eV_per_atom": 0.62, "mean_states_per_eV_per_atom_in_ranges_from_the_fermi_level": {"−1.5 to 0 eV": 1.94, "−0.3 to 0 eV": 0.71, "0 to 0.3 eV": 0.75, "0 to 1.5 eV": 0.49}, "shares_at_the_fermi_level_percent": {"Ni 3d": 84, "Al 3p": 5, "the rest": 11}, "states_at_the_fermi_level_per_eV_per_atom_of_its_element": {"Ni 3d": 0.65, "Al 3p": 0.16}}, "structure": {"cell": {"a": 3.79, "b": 4.883, "c": 11.9}, "sites": [["Ni", "4a", 0, 0, 0], ["Ni", "4e", 0, 0.25, 0.3948], ["Ni", "8h", 0, 0.0056, 0.1972], ["Al", "4e", 0, 0.25, 0.605]], "relaxed_in": "r²SCAN", "starting_structure": "a calculated one from the Alexandria database"}, "ground_state": {"method": "r²SCAN", "program": "our DFT code", "energy_above_hull_meV_per_atom": 83, "magnetic_order": "ferromagnetic"}, "notes_on_the_results": {"notes": ["Within 1.5 eV of the Fermi level the density of states, per eV and atom and averaged over about 0.1 eV, is highest (2.89) at −0.95 eV. Within 1.5 eV of the Fermi level it is lowest (0.32) at the upper end of that range.", "The remaining notes are on the crystal's structure and ground state.", "DFT often gives a metal weak moments that the real one lacks, so this one's may not be real."]}, "run_times": {"this_property": ["Our DFT code, r²SCAN single point with density of states (10 atoms, 10×10×10 k-mesh, 18×18×18 k-mesh for the density of states, spin-polarised): 3.1 min on 16 vCPUs (Intel Xeon)."]}}